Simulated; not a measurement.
{"formula": "CsCuPuTe3", "space_group": "Cmcm", "property": "band gap", "method": {"name": "HSE06, without phonons or spin–orbit coupling", "program": "dft", "known_error": "In our tests HSE06 left no gap in two magnets that are measured to have one of about 1 eV or more."}, "notes": ["The calculation keeps the crystal's symmetry, so it could miss a gap that needs orbitals or charges to order, or atoms to pair.", "The remaining notes are on the crystal's structure and ground state.", "A partly filled 5f shell has several states in r²SCAN, and a calculation can end in one that is up to 0.1 eV per atom above the lowest, with another gap and another ranking of the magnetic orders.", "The ground state's band edges weren't searched for again with spin–orbit coupling, so its gap with that may be too wide. The ground state's two gaps alone don't show whether spin–orbit coupling has inverted the bands.", "r²SCAN+rVV10 can choose the wrong magnetic order, or give one to a crystal that really has none."], "caution": "Some of these results are doubtful; see the notes after them.", "structure": {"cell": {"a": 4.388, "b": 16.599, "c": 11.419}, "sites": [["Cs", "4c", 0, 0.2574, 0.25], ["Cu", "4c", 0, 0.5346, 0.25], ["Pu", "4a", 0, 0, 0], ["Te", "4c", 0, 0.9425, 0.25], ["Te", "8f", 0, 0.3788, 0.5603]], "relaxed_in": "r²SCAN+rVV10", "starting_structure": "a calculated one from the Alexandria database"}, "values": {"band_gap_eV": 0.0}, "ground_state": {"method": "r²SCAN+rVV10", "program": "dft", "energy_above_hull_meV_per_atom": 0, "band_gap_eV": 0.15, "band_gap_with_spin_orbit_eV": 0.13, "magnetic_order": "antiferromagnetic"}, "notes_on_the_results": {"notes": ["HSE06 closes the semilocal gap, though in our runs on magnetic salts it nearly always widened so narrow a gap, so its electrons may have settled in another state.", "HSE06's state is the lower of two that were found with the d or f orbitals filled differently, by 7 meV per atom.", "The remaining notes are on the crystal's structure and ground state.", "The ground state's moments on plutonium are the spins alone, without the orbital moments that spin–orbit coupling brings. The real moments on plutonium, and their order, may be quite different, or they may vanish."]}, "run_times": {"this_property": ["HSE06 single point with band energies, 3 runs (24 atoms, 10 k-points, bands at 9 k-points, spin-polarised): 32 to 49 min each on 32 vCPUs (Intel Xeon), summing to 2.0 h.", "PBEsol+U single point, 3 runs (24 atoms, 4 k-points, spin-polarised): 71 s to 4.7 min each on 4 vCPUs (Intel Xeon), summing to 8.5 min.", "PBEsol+U search for the lowest filling of the orbitals (24 atoms, 4 k-points, spin-polarised, light settings): 12 min on 4 vCPUs (Intel Xeon).", "HSE06 single point with band energies, with its SCF unconverged, 2 runs (24 atoms, 10 k-points, bands at 9 k-points, spin-polarised): 7.5 to 16 min each on 32 vCPUs (Intel Xeon).", "Together these used 77 vCPU-hours."]}}